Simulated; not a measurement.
{"formula": "Cs2AgInCl6", "space_group": "Fm-3m", "property": "an insulator's gap by self-consistent GW, the same whatever the starting functional", "method": {"name": "QSGW, starting from the crystal as relaxed in r²SCAN+rVV10", "program": "VASP 6.6.1; our DFT code", "as_run": ["QSGW, by VASP on top of our DFT code's G₀W₀, on the structure that r²SCAN+rVV10 relaxed in our DFT code, without spin–orbit coupling or phonons. Starting from HSE06, the levels and orbitals are iterated in both G and the screening."], "by_quantity": ["band gap, least direct gap: QSGW"], "in_general": "Quasiparticle self-consistent GW iterates the levels and orbitals until they reproduce themselves, so it doesn't depend on the starting functional. Its screening lacks the attraction between electrons and holes and is too weak, so its gaps were 0.55 eV wider than measured ones on average over 154 crystals (Großmann and colleagues, 2025). Spin–orbit coupling and phonons, which both narrow gaps, are left out. Our DFT code calculates the first step and VASP the further cycles. Our own scripts extrapolate the first step in plane waves and k-points, add the cycles' change, corrected for their coarse mesh, and interpolate onto denser bands."}, "notes": ["QSGW, by VASP on top of our DFT code's G₀W₀, on the structure that r²SCAN+rVV10 relaxed in our DFT code, without spin–orbit coupling or phonons. Starting from HSE06, the levels and orbitals are iterated in both G and the screening."], "values": {"band_gap_by_QSGW_in_eV": 4.19, "least_direct_gap_by_QSGW_in_eV": 4.19}, "structure": {"cell": {"a": 10.423}, "sites": [["Cs", "8c", 0.25, 0.25, 0.25], ["Ag", "4a", 0, 0, 0], ["In", "4b", 0.5, 0.5, 0.5], ["Cl", "24e", 0.2576, 0, 0]], "relaxed_in": "r²SCAN+rVV10", "starting_structure": "a measured one from the Crystallography Open Database"}, "notes_on_the_results": {"notes": ["Band gap by QSGW: 4.19 eV, direct, at Γ. Other k-points, in another valley or along a flat band, lie so near an edge in energy that whether the gap is direct is too close to tell. Taken at face value, the valence band is 0.01 eV lower at X than at Γ.", "Between the two edge states HSE06 gives a gap of 2.37 eV, one step of GW from it gives 3.41 and QSGW gives 4.19.", "Spin–orbit coupling changes r²SCAN's gap by under 0.02 eV, which isn't included."], "on_the_method": {"caveats": ["The numerical error is about ±0.11 eV, its largest part from the first step's extrapolations."], "uncertainty_of_the_calculation": {"band gap": "0.11 eV"}}}, "run_times": {"this_calculation": ["Our DFT code, G₀W₀@HSE06 quasiparticle energies with their ground state, 2 runs (10 atoms, 689 bands, 100 eV screening cutoff): 49 s (16 k-points) and 51 s (2×2×2 k-mesh) on 4 vCPUs (Intel Xeon).", "Our DFT code, G₀W₀@r²SCAN quasiparticle energies with their ground state, 3 runs (10 atoms, 4 k-points): from 11 s (689 bands, 100 eV screening cutoff) to 47 s (1,413 bands, 165 eV screening cutoff) on 4 vCPUs (Intel Xeon), summing to 90 s.", "Our DFT code, G₀W₀@r²SCAN quasiparticle energies with their ground state (10 atoms, 4 k-points, 2,745 bands, 260 eV screening cutoff): 52 s on 16 vCPUs (Intel Xeon).", "Our DFT code, r²SCAN+rVV10 single point with band energies (10 atoms, 3×3×3 k-mesh, bands at 1 k-point): 13 s on 4 vCPUs (AMD EPYC).", "Our DFT code, r²SCAN single point, 2 runs (10 atoms): 6 s (3×3×3 k-mesh) and 8 s (5×5×5 k-mesh) on 4 vCPUs (Intel Xeon).", "Our DFT code, r²SCAN single point with band energies, 2 runs (10 atoms, 3×3×3 k-mesh): 5 s (bands at 2 k-points) and 8 s (bands at 20 k-points) on 4 vCPUs.", "Our DFT code, r²SCAN+SOC single point with band energies (10 atoms, 3×3×3 k-mesh, with a search for the band edges over many further k-points): 10 s on 16 vCPUs (Intel Xeon)."]}}